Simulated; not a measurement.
{"formula": "La2NiO4", "space_group": "Cmce", "property": "barrier to an ion's migration", "of": {"ion": "Ni", "charge": 2, "mechanism": "vacancy", "path": "the easiest"}, "method": {"name": "r²SCAN+U (U = 2.4 eV on Ni) in a supercell, on paths from nudged elastic bands in the learned potential PET-OMat", "program": "The DFT code, with UPET 0.3.1 and ASE 3.30 for the paths"}, "notes": ["The barrier is the least energy, above the lowest form of one isolated vacancy, at which the hops that were found join into an endless path. The energy to make the vacancy, its binding to other defects, and zero-point motion are left out.", "The potential's own figures and the size corrections come from structures that the learned potential PET-OMat relaxed and DFT didn't. The potential was trained on PBE, and has no notion of charge.", "Each energy has its own size correction, for the strain between the defect and its periodic copies, which the potential finds in a cell of 252 atoms. By a sum over point charges, the charge's interaction with its copies makes the barrier too high by about 0.8 eV divided by the static permittivity, which wasn't calculated.", "Fixed settings of the search for hops, unless a run says otherwise: BFGS relaxes the defect's forms to 0.015 eV/Å or for 150 steps, whichever comes first. Each hop is first relaxed halfway along, in up to 5 of the roomiest ways past the atoms in between. Only hops that may bear on a barrier, and a few more, get a band, by one of those ways. Another way gets one only if its middle lies below that band's top, so a lower way can be missed. A band starts with 5 to 9 images between its ends, and has springs of 1 eV/Å² and the improved tangent. FIRE moves it to 0.3 eV/Å or for 25 steps, and then, with its top image climbing and looser limits for the others, to 0.04 eV/Å or for 80 steps. A band that passes a resting place is split there. A top image that hasn't settled is then moved on its own, by BFGS. A hop is given up if its ends relax to other places, if over 0.12 eV/Å is left on its top image, or if an atom jumps over 2.2 Å between images. In a larger cell BFGS relaxes each form and saddle to 0.01 eV/Å or for 110 steps, with a saddle kept from moving along its band. Any band still running 120 minutes into the search is stopped, and so is any relaxation at 180 minutes.", "Fixed settings of DFT's correction of a hop: it takes up to 10 quasi-Newton steps, which start from the potential's force constants and move no atom over 0.2 Å. They end once the next is predicted to change the energy by under 0.02 eV, or 0.06 after the last that is allowed, and that change is added. A saddle whose first forces reach 0.15 eV/Å (rms) is also tested by a step off it, if any step is left.", "The remaining notes are on the crystal's structure and ground state.", "In our tests on oxides of divalent Mn or Ni, the gap in r²SCAN with a U was mostly too narrow, by up to 1.8 eV.", "r²SCAN+U can choose the wrong magnetic order, or give one to a crystal that really has none."], "caution": "Some of these results are doubtful; see the notes after them.", "structure": {"cell": {"a": 5.475, "b": 12.444, "c": 5.609}, "sites": [["La", "8f", 0, 0.1366, 0.4874], ["Ni", "4a", 0, 0, 0], ["O", "8e", 0.25, 0.4865, 0.25], ["O", "8f", 0, 0.1778, 0.0527]], "relaxed_in": "r²SCAN+U (U = 2.4 eV on Ni)", "starting_structure": "a measured one from the Crystallography Open Database"}, "values": {"barrier_eV": 4.4, "path_crosses_the_crystal": "in the ac plane", "hops_calculated_in_DFT": [{"between": "two Ni sites", "length_Å": 3.92, "direction": "along ⟨101⟩", "saddle_above_the_lowest_form_eV": 4.4}], "neighbours_of_the_moving_ion": {"at_the_limiting_saddle": "4 O at 2.01 to 2.21 Å, 2 more O at 2.52 to 2.73 Å and 4 La at 2.83 to 2.95 Å", "nearest_other_atom_there": "O at 3.40 Å", "nearest_O_when_it_is_on_its_lattice_site": "6 at 1.97 to 2.23 Å"}, "size_correction_in_the_barrier_eV": -0.26, "by_the_learned_potential_alone": {"barrier_eV": 4.15, "energies_along_the_limiting_hop_without_size_correction_eV": [0.0, 0.17, 1.2, 2.35, 4.42, 3.49, 1.29, 0.27, 0.0], "limiting_hop_bows_by_Å": 0.2}}, "ground_state": {"method": "r²SCAN+U", "program": "dft", "energy_above_hull_meV_per_atom": 10, "magnetic_order": "antiferromagnetic"}, "notes_on_the_results": {"notes": ["The supercell has 84 atoms and repeats every 11.2 Å, with the crystal's lattice held. The vacancy is made by removing Ni²⁺, against a uniform background charge, so no polaron goes with it.", "The supercell's net moment is 2.0 μB with the vacancy at rest, and 2.0 at the saddle, where the moving Ni has 1.6. Each was started from one pattern of spins, and other states of the spins or orbitals, which weren't searched, could shift the barrier. Hops that differ only in the spins of their two sites count as one, so another of them may be lower.", "On the potential's vacancy and saddle, r²SCAN+U found forces of 0.34 eV/Å (rms). Relaxing them in r²SCAN+U moved atoms by up to 0.09 Å. That took 1 step for the vacancy and 3 steps for the saddle.", "No barrier is given for all three directions, since Ni's sites don't join up in all three directions by hops of up to 6.3 Å, the longest that the search follows.", "For such a defect a potential can be much farther from DFT than for a simple ion in a salt. The potential's own barrier is rough, as any over 3 eV is, since a potential learns few cells that are so squeezed. To the potential this lattice is squeezed, with a mean pressure of 2.6 GPa, which can shift its own values. PET-OMat learned the oxides and fluorides of Ni with a Hubbard U. PET-OMat takes no spins as input, and learned mostly from parallel ones.", "In the supercell the potential has 4.42 eV for the saddle that limits its own easiest path, and on the same structures, with no atom moved, a second potential, MACE-MPA-0, has 4.77 eV.", "The search follows a limited number of forms and hops, and can miss a lower path. Of 3 candidate hops, 1 was followed to a saddle."]}, "run_times": {"this_property": ["The learned potential PET-OMat, relaxations and nudged elastic bands for a vacancy's hops, then single points of the smaller cell in MACE-MPA-0 (83 atoms, at least 1 path, minima and saddles relaxed again with 251 atoms): 5.2 min on 16 vCPUs (AMD EPYC).", "The learned potential PET-OMat, finite-difference Hessian to precondition DFT's steps, 2 runs (83 atoms): 67 to 69 s each on 4 vCPUs (AMD EPYC).", "r²SCAN+U single point, 7 runs (83 atoms, 1 k-point, spin-polarised, charged cell): 23 to 61 s each on 16 vCPUs, summing to 3.8 min.", "Together these used 2.5 vCPU-hours."]}}